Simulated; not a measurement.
{"step": "SiH2N(C(CH3)(NCH(CH3)2))(CH(CH3)2)* → SiHN(C(CH3)(NCH(CH3)2))(CH(CH3)2)* + H*", "face": "Co(0001)", "about": "Part of a network of reactions for the thermal atomic layer deposition of Co on itself. The slab was cut from the crystal at rev-vdW-DF2's lattice (a = 2.478, c = 4.003 Å), and is 6.0 Å thick, with its lowest 50% of atoms held. It's a magnet in rev-vdW-DF2, with up to 1.7 μB on an atom, and the learned potentials that proposed its structures take no spin. In rev-vdW-DF2's tests of this slab with Cl, CO and an adatom, a finer k-mesh than the energies' moved an energy of adsorption by up to 0.02 eV (1.2%), a wider cell (where the site was the same) by 0.01 eV (0.7%), and more held layers by 0.02 eV (0.9%), where the percentages are of those energies' mean size. r²SCAN+rVV10 makes the clean slab a stronger magnet than rev-vdW-DF2 does (1.80 μB an atom against 1.67), and can stand apart on it: counted from CH₄ and H₂, it puts a C atom 0.67 eV higher, against at most 0.13 on the pure metals without spin.", "method": "Plane-wave PAW DFT in our DFT code. rev-vdW-DF2 made the structures and vibrations, from starts that learned potentials proposed, and r²SCAN+rVV10, optB88-vdW and RPBE are single points on those structures. optB88-vdW is close kin to rev-vdW-DF2, so their agreement shows little, and RPBE has no dispersion, so it binds large fragments too weakly. A star marks what is adsorbed. Each fragment is alone in its cell on a clean face, where a film that grows is crowded and rough. Energies are electronic, with no zero-point energy unless they say so. The slab is Co100, with its lowest 50 atoms held, in a cell of 1.33 nm² by 25 Å, with a dipole correction. Its k-mesh is 2×2 shifted for structures and 2×2 shifted for energies, which are extrapolated from a Gaussian smearing of 0.2 eV. Each energy had a search for lower electronic states. rev-vdW-DF2's also tested for a magnet, and the other methods have spin only where it found one. Wavenumbers are with the slab held still, so by the reduced mass the stretch of a bond to one of its atoms is too low, by up to about half where that atom is much the lighter. Reactants and products are each at their lowest found, and apart, from runs that aren't among those timed here. Atoms count as bonded within 1.22 times the sum of their covalent radii plus 0.1 Å, and hollows of different stacking aren't told apart.", "search": "The learned potential PET-MAD began 18 scans and 40 guesses with the bonds half made, and refined the lowest, which it also tried at 24 other places. Another learned potential climbed from 32 copies of the lowest tops. A second search began from a low pose of SiH2N(C(CH3)(NCH(CH3)2))(CH(CH3)2)* that DFT had relaxed, and DFT also tried pulling that apart. DFT tried 1 of the lowest paths, and a lower one may exist. Moves between sites and conformers are taken to be faster than the step. One calculator jumped between all these structures, which is the likely cause of any warning on its trajectory's energy.", "known_errors": ["Against 15 barriers of small molecules on Ru, Rh, Ir and NiAl, derived from measurements (three are those of functionals that match molecular beams, one of them RPBE), the mean absolute error was 0.41 eV (46% of the mean size) in rev-vdW-DF2, 0.50 (55%) in r²SCAN+rVV10, 0.35 (39%) in optB88-vdW and 0.16 (18%) in RPBE. On average rev-vdW-DF2 put the 7 from the gas 0.56 eV (77%) too low, the 5 splittings on the surface 0.29 eV (31%) too low and the 3 recombinations 0.28 eV (22%) too high. In rev-vdW-DF2, 29 differences between them of over 0.2 eV (0.87 on average) were 58% off, and 86% had the right sign. So rev-vdW-DF2 missed our pass mark (0.2 eV and 25%, with differences under 50% off and 85% right in sign). RPBE met it. Trends between faces are barely tested. No measured case had a halogen, a precursor or a large ligand, or was on Mo or a silicide.", "A random 162 steps were searched again on PET-MAD alone, about three times as hard and from another seed. In rev-vdW-DF2 its top was over 0.1 eV lower (about 14% of a typical barrier) in 24, and that much higher in 11. Only 10 of the lower ones were converged saddles that lead to the products, and those were at most 0.5 eV lower.", "As a test of the program alone, VASP made r²SCAN+rVV10 single points on the same structures for 1099 steps of smaller fragments without spin. Its barriers differed from our DFT code's by a mean 0.004 eV (0.6% of their mean size), and by at most 0.03."], "outcome": "The top is a saddle that was converged on DFT's forces, with a negative curvature along its mode. DFT relaxations from its two sides gave the structures before and after it. Those could stop at 0.05 eV/Å, so either may be a shelf and no true minimum.", "top_above_the_reactants_eV": {"r²SCAN+rVV10": 0.76, "optB88-vdW": 0.77, "RPBE": 1.16}, "reaction_energy_eV": {"rev-vdW-DF2": -0.19, "r²SCAN+rVV10": -0.15, "optB88-vdW": -0.16, "RPBE": -0.62, "range": "0.47 eV, 168% of their mean size (0.04 eV without RPBE)", "signs": "agree"}, "rates": {"about": "By transition-state theory, at kT/h over the highest in free energy of the top and the two sides, with no tunnelling, diffusion or count of equivalent paths. Where two fragments meet, a constant is per site, and is to be multiplied by both coverages. The adsorbate's atoms vibrate harmonically on a rigid slab, with imaginary modes and those under 50 cm⁻¹ raised to that, which understates the entropy of what is loosely bound.", "°C": [200, 300, 400], "forward": {"rev-vdW-DF2_zero_point_change_to_the_top_eV": -0.1, "rev-vdW-DF2_prefactor_over_the_top_at_300_°C_per_s": "1.6e+12", "log10_rate_constant_per_s": {"rev-vdW-DF2": [5.9, 7.1, 7.9], "r²SCAN+rVV10": [5.1, 6.4, 7.3], "optB88-vdW": [5.0, 6.3, 7.3], "RPBE": [0.9, 2.9, 4.4], "range": [5.0, 4.2, 3.5], "range_without_RPBE": [0.9, 0.8, 0.6]}}, "backward": {"rev-vdW-DF2_zero_point_change_to_the_top_eV": -0.11, "rev-vdW-DF2_prefactor_over_the_top_at_300_°C_per_s": "1.7e+12", "log10_rate_constant_per_s": {"rev-vdW-DF2": [3.9, 5.4, 6.5], "r²SCAN+rVV10": [3.6, 5.1, 6.3], "optB88-vdW": [3.3, 4.9, 6.1], "RPBE": [-5.7, -2.5, -0.2], "range": [9.6, 7.9, 6.7], "range_without_RPBE": [0.6, 0.5, 0.4]}}}, "in_rev-vdW-DF2": {"apart": {"SiH2N(C(CH3)(NCH(CH3)2))(CH(CH3)2)*": "N to 1 Co (×2); Si to 3 Co; H to 1 Co", "SiHN(C(CH3)(NCH(CH3)2))(CH(CH3)2)*": "N to 1 Co; Si to 4 Co; H to 1 Co", "H*": "H to 3 Co"}, "along_the_path": {"before": {"eV_against_the_top_on_the_structures_mesh": -0.1, "parting_Si18–H19_Å": 1.64, "bonded": "C to 1 Co; N to 2 Co; N to 1 Co; Si to 3 Co; H to 1 Co"}, "top": {"eV_against_the_top_on_the_structures_mesh": 0.0, "parting_Si18–H19_Å": 2.1, "bonded": "C to 1 Co; N to 2 Co; N to 1 Co; Si to 3 Co; H to 1 Co"}, "after": {"eV_against_the_top_on_the_structures_mesh": -0.63, "parting_Si18–H19_Å": 4.39, "bonded": "C to 1 Co; N to 2 Co; N to 1 Co; Si to 3 Co; H to 3 Co"}}, "at_the_top": {"bonds_to_the_slab_Å": {"C5–Co(s)": [2.01], "N6–Co(s)": [1.94, 2.12], "N17–Co(s)": [2.21], "Si18–Co(s)": [2.19, 2.35, 2.38], "H19–Co(s)": [1.53]}, "own_bonds_Å": {"C1–C5": 1.54, "C5–N6": 1.45, "N6–C7": 1.51, "C7–C9": 1.52, "C7–C13": 1.53, "C5–N17": 1.49, "N17–Si18": 1.87, "Si18–H20": 1.5, "N17–C21": 1.51, "C21–C23": 1.52, "C21–C27": 1.54}, "bader_charge_e": -0.4, "bader_charges_e": {"C1": 0.01, "C5": 0.47, "N6": -1.0, "C7": 0.31, "C9": 0.0, "C13": 0.01, "N17": -1.27, "Si18": 1.58, "C21": 0.3, "C23": 0.01, "C27": 0.02}, "work_function_eV": {"clean": 5.22, "with_it": 4.03}, "d_band_centre_of_the_bonded_atoms_when_clean_eV": -1.39, "moment_of_the_cell_μB": {"clean": 165.6, "with_it": 162.61}, "largest_move_of_a_slab_atom_Å": 0.2, "wavenumbers_cm-1": "439i 66 73 87 91 110 127 145 164 184 188 209 216 229 251 254 277 286 327 333 350 365 384 390 400 433 449 476 532 551 583 620 702 781 813 838 870 886 891 904 911 923 933 979 1032 1068 1082 1097 1099 1104 1148 1163 1275 1277 1314 1323 1329 1336 1346 1354 1362 1392 1398 1411 1416 1422 1427 1432 1440 1441 1454 1761 2092 2819 2825 2908 2909 2920 2950 2955 2969 2976 2982 2986 2991 3013 3015 3024 3036 3038", "structure_Å": "C1 0.00 0.00 2.76; H2 -0.94 -0.56 2.65; H3 0.81 -0.67 2.43; H4 0.16 0.22 3.83; C5 0.06 1.27 1.89; N6 1.41 1.76 1.70; C7 2.13 2.12 2.97; H8 1.34 2.20 3.74; C9 2.84 3.46 2.91; H10 2.16 4.27 2.60; H11 3.69 3.43 2.20; H12 3.26 3.71 3.90; C13 3.12 1.03 3.40; H14 3.58 1.29 4.36; H15 2.64 0.04 3.50; H16 3.92 0.94 2.64; N17 -0.96 2.30 2.21; Si18 -0.93 4.13 1.77; H19 -2.78 5.10 1.60; H20 -0.90 4.75 3.13; C21 -1.99 1.92 3.25; H22 -2.17 0.84 3.14; C23 -3.35 2.58 3.08; H24 -3.33 3.68 3.20; H25 -3.81 2.34 2.10; H26 -4.03 2.18 3.85; C27 -1.47 2.21 4.66; H28 -1.42 3.30 4.83; H29 -0.47 1.80 4.84; H30 -2.15 1.78 5.40; Co(s) -0.14 0.55 0.02; Co(s) 2.35 0.63 0.18; Co(s) 1.21 2.78 0.06; Co(s) -1.37 2.58 0.05; Co(s) -2.49 4.84 0.12; Co(s) 0.01 4.87 -0.06"}}, "notes": ["Whatever has over nine atoms other than H is in a wider cell than the rest. Each energy is taken against its own cell's clean slab."], "doubts": ["Some of these results are doubtful; see the notes after them."], "notes_on_the_results": {"doubts": ["SiHN(C(CH3)(NCH(CH3)2))(CH(CH3)2)* changes the cell's moment by -2.0 μB in rev-vdW-DF2, but by +0.3 in r²SCAN+rVV10, so their magnetic states may differ.", "The top changes the cell's moment by -3.0 μB in rev-vdW-DF2, but by +0.0 in r²SCAN+rVV10, so their magnetic states may differ."]}, "run_times": ["a search for a fragment's poses with the learned potential PET-MAD (130 atoms): 2,106 s on 16 vCPUs (Intel Xeon).", "a search for a step's saddles with the learned potential PET-MAD, 2 runs (130 atoms): 2,425 to 2,684 s each on 16 vCPUs (AMD EPYC, Intel Xeon).", "rev-vdW-DF2 search for a saddle and its ends in our DFT code, with the learned potential PET-MAD choosing the steps, 3 runs (130 atoms): 2,709 to 7,507 s each on 16 vCPUs (AMD EPYC, Intel Xeon).", "rev-vdW-DF2 relaxation of a slab in our DFT code (100 atoms): 225 s on 16 vCPUs (AMD EPYC).", "rev-vdW-DF2 single point on a slab in our DFT code, with a search for lower electronic states, 3 runs (100 to 130 atoms): 341 to 685 s each on 16 vCPUs (AMD EPYC, Intel Xeon).", "r²SCAN+rVV10 single point on a slab in our DFT code, with a search for lower electronic states, 2 runs (100 to 130 atoms): 836 to 917 s each on 16 vCPUs (AMD EPYC, Intel Xeon).", "optB88-vdW single point on a slab in our DFT code, with a search for lower electronic states, 2 runs (100 to 130 atoms): 289 to 387 s each on 16 vCPUs (AMD EPYC).", "RPBE single point on a slab in our DFT code, with a search for lower electronic states, 2 runs (100 to 130 atoms): 297 to 362 s each on 16 vCPUs (AMD EPYC).", "searches for saddles and their ends with a learned potential, and not DFT (130 atoms): 33 s on one shared H100.", "rev-vdW-DF2 force constants of an adsorbate by finite differences in our DFT code, 5 runs (130 atoms): 2,783 to 3,805 s each on 16 vCPUs (AMD EPYC, Intel Xeon)."]}